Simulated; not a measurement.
{"formula": "La2PdPt", "space_group": "Amm2", "property": "electric field gradients and quadrupole couplings", "method": {"name": "r²SCAN", "program": "our DFT code", "known_error": "These runs use's own PAW data, which differ from the ground state's."}, "notes": ["The gradients are for atoms at rest. Vzz is the tensor's principal value of largest size. A coupling is the size of eQVzz/h, for the isotope's tabulated quadrupole moment Q (Stone, IAEA, INDC(NDS)-0833, 2021). A site's number counts its element's sites in the structure's order.", "Spin–orbit coupling is left out, which can move the gradients at and beside Pt. In our tests it moved some heavy elements' by next to nothing, and Bi's in Bi₂Se₃ by over half.", "We haven't compared a gradient at Pt with measurement, so the known error doesn't cover it."], "caution": "Some of these results are doubtful; see the notes after them.", "structure": {"cell": {"a": 4.595, "b": 3.984, "c": 11.11}, "sites": [["La", "2a", 0, 0, 0], ["La", "2b", 0.5, 0, 0.2697], ["Pd", "2a", 0, 0, 0.7237], ["Pt", "2b", 0.5, 0, 0.5447]], "relaxed_in": "r²SCAN", "starting_structure": "a calculated one from the Open Quantum Materials Database"}, "values": {"sites": {"La1": {"Vzz_1e21_V_per_m2": 5.78, "asymmetry": 0.19, "isotope": "139La", "quadrupole_coupling_size_MHz": 28.8, "highest_NQR_line_MHz": 6.14}, "La2": {"Vzz_1e21_V_per_m2": 1.18, "asymmetry": 0.14, "isotope": "139La", "quadrupole_coupling_size_MHz": 5.88, "highest_NQR_line_MHz": 1.26}, "Pd": {"Vzz_1e21_V_per_m2": 5.38, "asymmetry": 0.65, "isotope": "105Pd", "quadrupole_coupling_size_MHz": 85.9, "highest_NQR_line_MHz": 24.1}, "Pt": {"Vzz_1e21_V_per_m2": 13.1, "asymmetry": 0.5, "Vzz_axis": "along b"}}}, "ground_state": {"method": "r²SCAN", "program": "our DFT code", "energy_above_hull_meV_per_atom": 0, "magnetic_order": "none"}, "notes_on_the_results": {"notes": ["By Löwdin's projections in our DFT code, Pt's d orbitals hold 9.01 electrons, and dxy + dx²−y² − (dxz + dyz)/2 − dz² is −0.03, with z along the axis of Vzz. These counts move charge from anions to cations, so they compare only between sites with like neighbours, and to about 0.03 electron. A positive imbalance makes Vzz more positive, but uneven p orbitals, which aren't counted, often outweigh it.", "The gradient at Pd and Pt is what is left of large parts that cancel. In our repeats of gradients over 0.3 × 10²¹ V/m² that passed our other checks, our DFT code's and VASP's sizes differed by over a quarter at 3 of 36 sites of Pd.", "At La1, La2 and Pd, a coarser mesh of k-points may change the gradient by up to a quarter, or by 0.04 × 10²¹ V/m² where it is small."]}, "run_times": {"this_property": ["Our DFT code, r²SCAN single point with electric field gradients (4 atoms, 9,996 k-points): 74 s on 16 vCPUs (Intel Xeon).", "Our DFT code, r²SCAN single point with electric field gradients on a coarser k-mesh as a check (4 atoms, 3,900 k-points): 88 s on 4 vCPUs (Intel Xeon).", "Our DFT code, r²SCAN single point (4 atoms, 2,112 k-points): 66 s on 4 vCPUs (AMD EPYC).", "Together these used 30 vCPU-minutes."]}}